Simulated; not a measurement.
{"formula": "Na3Bi", "space_group": "P-3c1", "property": "band gap", "method": {"name": "HSE06, without phonons or spin–orbit coupling, but for the values that name the coupling", "program": "dft", "known_error": "In our tests on 27 semiconductors to which it gave under 1 eV, HSE06 missed the measured gap by 0.2 eV on average."}, "notes": ["The change that spin–orbit coupling makes to the gap is from HSE06 made self-consistent with it.", "In our tests on 16 gaps under 4 eV, HSE06 with the coupling was 0.2 eV narrower than measured on average, and it can be 1 eV narrower in an ionic crystal."], "caution": "Some of these results are doubtful; see the notes after them.", "values": {"band_gap_eV": 0.23, "gap_type": "direct", "valence_top_at": "Γ", "conduction_bottom_at": "Γ", "least_direct_gap_eV": 0.23, "band_gap_with_spin_orbit_eV": 0.0}, "measured": ["Measured on Na3Bi (P63/mmc): band gap 0.36 eV (film, 1 layer, 5 K, scanning tunnelling spectroscopy).", "Measured on Na3Bi (P63/mmc): band gap 0.3 eV (film, 2 layers, 5 K, scanning tunnelling spectroscopy).", "Measured on Na3Bi (6-layer polytype, P63/mmc): band gap 0.07 eV (film, 4 layers, 4.5 K, scanning tunnelling spectroscopy).", "Measured on Na3Bi (monolayer (single triple layer), (001) oriented, P63/mmc): band gap 0.44 eV (monolayer, film, 5 K, scanning tunnelling spectroscopy)."], "structure": {"cell": {"a": 9.35, "c": 9.584}, "sites": [["Na", "2a", 0, 0, 0.25], ["Na", "4d", "1/3", "2/3", 0.2169], ["Na", "12g", 0.0239, 0.3467, 0.4166], ["Bi", "6f", 0.6651, 0, 0.25]], "relaxed_in": "r²SCAN+rVV10", "starting_structure": "a calculated one from the Materials Cloud three-dimensional crystals database, as copied in the data set Massive Atomic Diversity"}, "ground_state": {"method": "r²SCAN+rVV10", "program": "dft", "energy_above_hull_meV_per_atom": 0, "band_gap_eV": 0.26, "band_gap_with_spin_orbit_eV": 0.0, "magnetic_order": "none"}, "notes_on_the_results": {"notes": ["With the coupling, any gap is under 0.05 eV."]}, "run_times": {"this_property": ["HSE06 single point with band energies, 6 runs (24 atoms): from 30 s (18 k-points, bands at 1 k-point) to 54 s (3×3×3 k-mesh, bands at 3 k-points) on 32 vCPUs (AMD EPYC), summing to 4.1 min.", "HSE06 single point with band energies, 4 runs (24 atoms, 9 k-points, bands at 3 k-points): 39 to 45 s each on 16 vCPUs (AMD EPYC), summing to 2.8 min.", "HSE06+SOC single point with band energies, 2 runs (24 atoms, 18 k-points): 8.5 min (bands at 1 k-point) and 24 min (bands at 8 k-points) on 8 vCPUs (AMD EPYC).", "Together these used 7.2 vCPU-hours."]}}